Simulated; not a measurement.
{"formula": "HgBeS2", "space_group": "I-42d", "property": "self-trapping of a carrier as a small polaron", "of": {"carrier": "hole"}, "method": {"name": "r²SCAN supercell at one k-point, searched from several distortions in PBEsol, with the carrier's self-interaction avoided by taking its energy from an orbital of the distorted, neutral cell and its forces from a run with a twentieth of it, and corrected for the cell's size", "program": "VASP 6.6.1, with our DFT code for the permittivities, and pydefect 0.10.1 for the correction", "known_error": "In 34 cases in oxides and halides, of which only three were free holes, it agreed with measurement on whether a carrier traps itself."}, "notes": ["The supercell has 48 atoms, and its images lie 10.1 Å apart. In that cell, at one mean-value k-point, away from Γ, VASP relaxed three starting distortions with PBEsol, in which none bound the hole, and then the likeliest of them with r²SCAN. In r²SCAN, at that k-point, the undistorted cell's highest filled orbital is 76% on S and 20% on Hg, counting only what lies within spheres about the atoms.", "The values leave out spin–orbit coupling.", "The remaining notes are on the crystal's structure and ground state.", "The gap in r²SCAN is typically 20 to 30% too narrow, by our tests."], "caution": "Some of these results are doubtful; see the notes after them.", "values": {"trapping_energy_eV": 0.0}, "structure": {"cell": {"a": 5.481, "c": 10.228}, "sites": [["Hg", "4a", 0, 0, 0], ["Be", "4b", 0, 0, 0.5], ["S", "8d", 0.3182, 0.25, 0.125]], "relaxed_in": "r²SCAN", "starting_structure": "a calculated one from the Alexandria database"}, "ground_state": {"method": "r²SCAN", "program": "our DFT code", "energy_above_hull_meV_per_atom": 45, "magnetic_order": "none"}, "notes_on_the_results": {"notes": ["No self-trapped hole was found. Held on a pair of S that were 3.38 Å apart, it costs 0.26 eV more than a free hole at the valence-band top, and is on the verge of spreading out. So the trapping energy is given as 0. A large polaron, wider than the cell, isn't ruled out.", "A starting distortion around a single atom was calculated for S, and for no other element. The valence-band top is mixed with Hg's 5d levels, which r²SCAN puts too high. That favours a free hole, so a hole that would trap itself may have been missed."]}, "run_times": {"this_property": ["Our DFT code, r²SCAN single point (8 atoms, 75 k-points): 5 s on 4 vCPUs (Intel Xeon).", "Our DFT code, r²SCAN DFPT Γ-point phonons, permittivity and Born charges with their ground state (8 atoms, 5×5×5 k-mesh, further k-points of its own for the field's response): 23 s on 16 vCPUs (AMD EPYC).", "Our DFT code, r²SCAN DFPT Γ-point phonons with their ground state (8 atoms, 432 k-points): 28 s on 16 vCPUs (AMD EPYC).", "pydefect, finite-size charge corrections, 2 runs: 2 to 3 s each on 4 vCPUs (Intel Xeon)."]}}